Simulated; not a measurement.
{"formula": "P4O10", "space_group": "R3c", "property": "relaxed structure and ground state", "method": {"name": "r²SCAN", "program": "ABINIT 10.8.3", "in_general": "The crystal is relaxed with density functional theory in ABINIT, a plane-wave PAW code, using r²SCAN, a meta-GGA functional, with spin. DFT starts from a learned potential's guess (PET-MAD or PET-OMat) where that lies near the starting structure, and from the starting structure too where the guess goes far. A few collinear magnetic orders are tried wherever a moment survives, and the relaxation keeps the starting symmetry unless such an order lowers it. All this is at 0 K, for perfectly ordered crystals, without zero-point energy, spin–orbit coupling, a Hubbard U or long-range dispersion forces. ABINIT's PAW files are the JTH set, which was made with PBE.", "caveats": ["With this program's PAW files, the formation energies of some oxides, nitrides and fluorides lay 0.04 to 0.07 eV per atom from another program's in tests."]}, "notes": ["Its formula, as written here, counts as 2 formula units."], "values": {"volume_Å3_per_atom": 15.92, "density_g_per_cm3": 2.12, "formation_energy_eV_per_atom": -2.029, "band_gap_eV": 6.54, "least_direct_gap_eV": 6.54, "magnetic_order": "none"}, "structure": {"cell": {"a": 10.673, "c": 13.555}, "sites": [["P", "6a", 0, 0, 0], ["P", "18b", 0.0367, 0.1671, 0.1694], ["O", "6a", 0, 0, 0.3937], ["O", "18b", 0.0339, 0.1487, 0.0519], ["O", "18b", 0.0673, 0.3069, 0.2048], ["O", "18b", 0.1484, 0.0327, 0.7021]], "relaxed_in": "r²SCAN", "starting_structure": "a measured one from the Crystallography Open Database", "before_relaxation": {"space_group": "R3c", "cell": {"a": 10.229, "c": 13.526}, "sites": [["P", "6a", 0, 0, 0], ["P", "18b", 0.0152, 0.1641, 0.1688], ["O", "6a", 0, 0, 0.3883], ["O", "18b", 0.0169, 0.1468, 0.0515], ["O", "18b", 0.0275, 0.2974, 0.207], ["O", "18b", 0.1417, 0.0169, 0.7004]]}}, "measured": ["Measured at an unlisted temperature: a = 10.229 Å and c = 13.526 Å (Cruickshank, Acta Crystallographica 17, 677, 1964; COD 2310555). The relaxed volume is 9.1% larger. In the measured cell, the relaxed fractional coordinates put the farthest atom 0.37 Å from its measured place."], "notes_on_the_results": {"notes": ["Relaxed P₄O₁₀ (its formula unit is taken as P₂O₅): space group R3c, 28 atoms in the primitive cell, 15.92 Å³ per atom, 2.12 g/cm³", "Neighbours: P1 has 4 O (1 at 1.44 and 3 at 1.60 Å). P2 has 4 O (1 at 1.44 and 3 at 1.60 Å). O1 has 1 P at 1.44 Å. O2 has 2 P at 1.60 Å (123° apart). O3 has 1 P at 1.44 Å. O4 has 2 P at 1.60 Å (123° apart).", "The strongest bonds, judged by their lengths, form separate P₄O₁₀ groups, and the shortest contact between those is O–O at 2.96 Å.", "DFT ends in this structure from the starting structure.", "Formation energy: −2.029 eV per atom, from black P (space group Cmce; measured enthalpies usually start from red P or else from white P, which lies higher) and O₂ molecules.", "Magnetism: no moments survive from a start with parallel spins.", "Band gap (r²SCAN): 6.54 eV, direct, at Γ."]}, "run_times": {"this_calculation": ["ABINIT, r²SCAN single point, 2 runs (28 atoms, 3×3×3 k-mesh, spin-polarised, light settings): 7.8 to 8.0 min each on 16 vCPUs (Intel Xeon).", "The learned potential PET-OMat, finite-difference Hessian to precondition DFT's relaxation, 5 runs (28 atoms): 9 to 13 s each on 4 vCPUs, summing to 54 s.", "ABINIT, r²SCAN relaxation, 5 runs (28 atoms): from 20 min (3×3×3 k-mesh, 3 steps) to 96 min (3×3×3 k-mesh, 15 steps) on 16 vCPUs, summing to 3.4 h.", "ABINIT, r²SCAN single point with band energies (28 atoms, 3×3×3 k-mesh, bands at 32 k-points): 10 min on 16 vCPUs (AMD EPYC).", "Together these used 61 vCPU-hours."]}}